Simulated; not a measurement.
{"material": "amorphous Hf₅₇Si₂₆Al₁₇ oxide", "family": "amorphous high-κ oxides", "design": {"base": "Hf", "second": "Si", "second_percent": 26, "third": "Al", "third_percent": 17, "fourth": null, "fourth_percent": 0, "nitrogen": 0}, "nominal_atomic_percent": {"Al": 5.83, "Hf": 19.55, "O": 65.69, "Si": 8.92}, "method": "One cell of this glass, which learned potentials quenched from the melt and DFT then relaxed. One cell's values scatter about the glass's. Springs kept the hot anions from pairing. So fast a quench leaves more disorder than a real glass has, and the composition may really crystallise or unmix. VASP then calculated the cells in r²SCAN+rVV10 at one k-point, without spin. A cell counts as relaxed if no force is over 0.15 eV/Å. A learned potential proposes how the ions follow a strain or a field, and directions in which it slides are pinned. That can leave one cell's modulus a fifth too high. The moduli are Voigt's averages, an upper bound. Neighbours are counted within 1.32 times the cation's usual distance to its three nearest anions, and their means are over the cations. The mean bond length averages each kind of bond's median. The formation energy is from the elements' crystals and molecules, whose runs had their own cutoff and k-meshes, with no correction. The electrons' responses are plain r²SCAN's. The spectrum is of independent electrons on a finer mesh, with the empty bands raised by HSE06's shift. Tauc's line is fitted where α is 30,000 to 200,000 per cm, and no gap is given where it ends well below the cells' lowest transitions. The index is at 633 nm, from ε∞ in a finite field, with that spectrum's dispersion.", "check_against_measurements": {"summary": "Against measurements on dense films and bulk glasses of oxides and oxynitrides, this method's mean error, and its root-mean-square error in a change, were: density 1% low and 5% (45 cases); Young's modulus 18% low and 21% (29 cases); index 1% high and 3% (34 cases); dielectric constant κ 3% low and 37% (76 cases); Tauc gap 13% low and 23% (31 cases, and 1 with no value). Over amorphous materials of all sorts, they were 1% high and 2% for 50 bond lengths, and 1% high and 13% for 53 coordination numbers. No formation energy or thermal conductivity was compared.", "properties": {"density": {"bar": "met", "least_change_taken_as_resolved": "12%"}, "Young's modulus": {"bar": "missed, with an error in a change of 21% (23% among films), against a bar of 11% and 64% for predicting no change", "least_change_taken_as_resolved": "26%"}, "refractive index": {"bar": "missed, with an error in a change of 4.1% among films, against a bar of 3.5% and 19% for predicting no change", "least_change_taken_as_resolved": "7%"}, "dielectric constant κ": {"bar": "missed, with an error in a change of 37% (45% among films), against a bar of 15% and 90% for predicting no change", "least_change_taken_as_resolved": "57%"}, "Tauc gap": {"bar": "missed, with an error in a change of 23%, against a bar of 9% and 39% for predicting no change", "least_change_taken_as_resolved": "26%"}, "mean bond length": {"bar": "missed, with an error in a change of 2.7% among films, against a bar of 2% and 22% for predicting no change", "least_change_taken_as_resolved": "4%"}, "mean coordination number": {"bar": "missed, with an error in a change of 13% (15% among films), against a bar of 10% and 69% for predicting no change", "least_change_taken_as_resolved": "17%"}}}, "atoms_in_the_cell": {"Al": 6, "Hf": 20, "O": 67, "Si": 9}, "density_g_per_cm3": 6.66, "youngs_modulus_gpa": 130.844, "mean_coordination": 5.4, "mean_bond_length_angstrom": 1.97, "formation_energy_ev_per_atom": -3.431, "static_dielectric_constant": 12.193, "refractive_index": 1.875, "tauc_gap_ev": 5.568, "bulk_modulus_gpa": 113.347, "shear_modulus_gpa": 50.032, "electronic_dielectric_constant": 3.436, "hse06_gap_between_levels_at_gamma_ev": 5.463, "failures": [], "structure_from_the_learned_potential": {"cubic_cell_side_angstrom": 10.831, "positions_angstrom": {"Al": [[0.148, 5.439, 7.18], [3.73, 8.973, 9.866], [10.058, 8.718, 7.558], [2.109, 6.132, 9.331], [9.949, 3.067, 8.015], [0.759, 6.968, 5.287]], "Hf": [[6.655, 9.209, 7.784], [7.469, 4.776, 6.725], [5.93, 1.307, 9.181], [3.777, 5.343, 6.462], [5.865, 6.496, 4.016], [1.093, 3.112, 2.85], [4.424, 3.869, 2.802], [4.02, 3.939, 10.04], [6.805, 5.217, 1.016], [10.058, 4.978, 10.638], [0.986, 8.53, 0.331], [3.936, 8.99, 5.194], [7.69, 2.654, 3.535], [6.028, 10.093, 0.774], [8.52, 8.327, 10.372], [7.551, 9.925, 4.776], [2.587, 0.986, 0.962], [8.528, 2.044, 10.823], [8.739, 7.815, 2.751], [9.985, 0.022, 1.887]], "O": [[8.391, 3.962, 0.722], [4.937, 8.003, 8.652], [2.632, 5.312, 0.034], [9.084, 9.913, 3.451], [9.572, 0.33, 0.015], [3.385, 5.286, 8.517], [6.775, 0.514, 7.477], [5.73, 5.55, 7.588], [1.751, 1.259, 6.798], [4.78, 10.447, 9.748], [8.511, 6.367, 0.034], [2.308, 4.878, 2.712], [7.563, 2.444, 9.166], [7.021, 6.736, 2.231], [2.334, 10.027, 10.777], [7.353, 8.116, 4.154], [1.262, 2.789, 4.743], [0.552, 4.317, 1.184], [9.925, 8.744, 1.133], [4.571, 8.167, 3.239], [2.073, 8.102, 4.516], [7.728, 1.186, 5.066], [8.414, 9.218, 6.801], [6.699, 2.971, 6.583], [10.598, 7.968, 4.037], [1.889, 6.043, 6.414], [5.178, 3.745, 0.851], [2.441, 7.291, 1.642], [5.83, 9.477, 5.941], [6.35, 10.518, 3.103], [5.541, 2.11, 3.417], [9.264, 4.724, 7.639], [9.308, 5.912, 3.066], [8.561, 1.515, 2.138], [0.718, 1.376, 1.79], [6.622, 1.113, 0.293], [4.599, 8.393, 0.6], [7.204, 9.736, 9.682], [10.224, 8.509, 9.374], [7.555, 8.951, 1.263], [0.948, 10.415, 4.825], [8.437, 3.983, 4.99], [10.081, 3.094, 9.766], [9.163, 1.826, 7.125], [7.34, 7.347, 8.624], [0.458, 6.563, 0.656], [4.384, 0.266, 1.707], [0.467, 5.601, 8.996], [2.319, 7.836, 9.645], [6.63, 4.278, 2.905], [5.682, 5.765, 10.16], [10.723, 5.344, 5.159], [3.959, 10.821, 4.294], [2.844, 2.389, 10.543], [10.582, 7.238, 6.791], [2.797, 9.683, 6.65], [4.647, 4.832, 4.562], [9.9, 3.41, 3.26], [3.026, 2.383, 2.499], [0.636, 3.575, 7.212], [3.174, 3.466, 6.381], [1.052, 9.64, 2.315], [4.545, 7.113, 5.619], [4.8, 2.755, 8.73], [7.178, 6.09, 5.403], [0.25, 10.046, 7.318], [4.694, 5.958, 2.059]], "Si": [[0.941, 9.113, 3.856], [1.443, 10.559, 6.424], [4.978, 0.577, 3.233], [7.646, 1.672, 6.66], [5.846, 6.627, 8.809], [4.069, 7.464, 1.869], [1.749, 2.772, 6.268], [1.704, 5.638, 1.355], [9.611, 4.768, 4.134]]}}, "structure_relaxed_by_dft": {"cubic_cell_side_angstrom": 10.803, "positions_angstrom": {"Al": [[0.158, 5.42, 7.161], [3.709, 8.964, 9.823], [10.024, 8.686, 7.537], [2.103, 6.117, 9.309], [9.94, 3.048, 8.008], [0.761, 6.939, 5.263]], "Hf": [[6.615, 9.189, 7.769], [7.456, 4.752, 6.726], [5.908, 1.322, 9.144], [3.78, 5.33, 6.437], [5.879, 6.476, 4.008], [1.08, 3.099, 2.847], [4.41, 3.862, 2.797], [4.009, 3.948, 10.023], [6.791, 5.211, 1.018], [10.027, 4.974, 10.615], [0.97, 8.52, 0.302], [3.929, 8.965, 5.182], [7.668, 2.65, 3.521], [6.01, 10.074, 0.771], [8.493, 8.331, 10.347], [7.538, 9.895, 4.779], [2.566, 0.996, 0.955], [8.508, 2.035, 10.789], [8.726, 7.793, 2.734], [9.948, 0.015, 1.881]], "O": [[8.37, 3.948, 0.721], [4.913, 7.981, 8.621], [2.62, 5.306, 0.045], [9.071, 9.879, 3.458], [9.534, 0.299, 10.799], [3.379, 5.278, 8.495], [6.772, 0.504, 7.456], [5.714, 5.526, 7.563], [1.777, 1.244, 6.808], [4.766, 10.429, 9.685], [8.487, 6.365, 0.047], [2.299, 4.875, 2.731], [7.553, 2.449, 9.119], [6.998, 6.736, 2.222], [2.334, 10.007, 10.742], [7.347, 8.09, 4.148], [1.234, 2.754, 4.74], [0.543, 4.31, 1.197], [9.896, 8.721, 1.131], [4.568, 8.157, 3.231], [2.075, 8.07, 4.501], [7.71, 1.185, 5.041], [8.386, 9.18, 6.797], [6.663, 2.955, 6.568], [10.578, 7.927, 4.007], [1.885, 6.015, 6.392], [5.173, 3.728, 0.857], [2.437, 7.281, 1.646], [5.812, 9.462, 5.922], [6.327, 10.483, 3.093], [5.526, 2.108, 3.402], [9.249, 4.706, 7.639], [9.266, 5.876, 3.043], [8.53, 1.502, 2.122], [0.699, 1.379, 1.783], [6.602, 1.122, 0.278], [4.588, 8.38, 0.585], [7.169, 9.715, 9.664], [10.211, 8.479, 9.353], [7.537, 8.937, 1.266], [0.964, 10.382, 4.817], [8.4, 3.963, 4.99], [10.071, 3.076, 9.758], [9.153, 1.824, 7.092], [7.317, 7.327, 8.608], [0.451, 6.556, 0.659], [4.365, 0.278, 1.69], [0.466, 5.587, 8.981], [2.313, 7.818, 9.613], [6.615, 4.293, 2.912], [5.66, 5.745, 10.137], [10.694, 5.316, 5.141], [3.93, 10.796, 4.283], [2.818, 2.401, 10.508], [10.554, 7.214, 6.765], [2.79, 9.63, 6.659], [4.652, 4.821, 4.554], [9.854, 3.379, 3.254], [3.01, 2.381, 2.489], [0.65, 3.566, 7.206], [3.18, 3.453, 6.34], [1.053, 9.621, 2.298], [4.553, 7.095, 5.61], [4.791, 2.784, 8.702], [7.183, 6.08, 5.408], [0.23, 10.027, 7.297], [4.688, 5.942, 2.044]], "Si": [[0.945, 9.086, 3.837], [1.445, 10.524, 6.421], [4.957, 0.576, 3.221], [7.63, 1.668, 6.637], [5.824, 6.606, 8.784], [4.066, 7.452, 1.859], [1.753, 2.754, 6.258], [1.696, 5.636, 1.369], [9.572, 4.745, 4.126]]}}, "run_times": ["melt and quench on the learned potential PET-MAD-S 1.6 (with VASP's single points, to correct its pressure), 6 runs (99 to 102 atoms): 5,578 to 7,244 s each on 4 vCPUs (AMD EPYC).", "r²SCAN+rVV10 relaxation in VASP, 6 runs (99 to 102 atoms): 221 to 724 s each on 16 vCPUs (AMD EPYC, Intel Xeon).", "r²SCAN response to a field in VASP, 4 runs (99 to 102 atoms): 1,252 to 2,343 s each on 16 vCPUs (AMD EPYC).", "r²SCAN+rVV10 force constants in VASP, 4 runs (99 to 102 atoms): 598 to 960 s each on 16 vCPUs (AMD EPYC).", "r²SCAN+rVV10 elastic constants in VASP, 6 runs (99 to 102 atoms): 812 to 1,146 s each on 16 vCPUs (AMD EPYC, Intel Xeon).", "HSE06 levels in VASP, 4 runs (99 to 102 atoms): 157 to 244 s each on 16 vCPUs (AMD EPYC, Intel Xeon).", "r²SCAN optical spectrum in VASP, 4 runs (99 to 102 atoms): 446 to 783 s each on 16 vCPUs (AMD EPYC, Intel Xeon)."]}